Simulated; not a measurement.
{"formula": "Zn2(BO3)(OH)", "space_group": "P2_1", "property": "large polarons", "method": {"name": "r²SCAN, by Fröhlich's model and Feynman's solution of it, from the band masses, the Born charges and the vibrations at Γ", "program": "dft", "known_error": "In our tests on six simple semiconductors and halides, the electrons' coupling lay within 20% of the value that follows from measurements in five (listed by Devreese, arXiv:cond-mat/0004497) and was half of it in CuCl (whose measured phonon we took from memory), and holes, edges of d or f bands and compounds of Pb, Bi or Po weren't tested."}, "notes": ["Masses are in electron masses, at the polar phonons' energy from each band edge, and α is the Fröhlich coupling. The model leaves out short-range forces, which can trap a carrier whatever its α.", "Here k is in the reciprocal vectors of the cell that is given.", "The remaining notes are on the crystal's structure and ground state.", "The gap in r²SCAN is typically 20 to 30% too narrow, by our tests."], "values": {"electron_frohlich_coupling": 2.07, "electron_polaron_binding_meV": 126, "electron_polaron_mass_m_e": 0.71, "hole_frohlich_coupling": 5.63, "hole_polaron_binding_meV": null, "hole_polaron_mass_m_e": null, "mean_longitudinal_polar_phonon_meV": 59}, "structure": {"cell": {"a": 5.668, "b": 4.922, "c": 6.808, "beta": 98.31}, "sites": [["Zn", "2a", 0.0572, 0, 0.1454], ["Zn", "2a", 0.4273, 0.5171, 0.6277], ["H", "2a", 0.0208, 0.6783, 0.5345], ["B", "2a", 0.3268, 0.5021, 0.2078], ["O", "2a", 0.0822, 0.5174, 0.6089], ["O", "2a", 0.1553, 0.6375, 0.0816], ["O", "2a", 0.3456, 0.2243, 0.1922], ["O", "2a", 0.4719, 0.6376, 0.3549]], "relaxed_in": "r²SCAN", "starting_structure": "a calculated one from the Open Quantum Materials Database"}, "ground_state": {"method": "r²SCAN", "program": "dft", "energy_above_hull_meV_per_atom": 9, "magnetic_order": "none"}, "notes_on_the_results": {"notes": ["ε∞ is 2.72 and ε₀ is 5.50, and 1/ε∞ − 1/ε₀, as a mean over directions, is 0.187. The longitudinal polar modes that screen most lie between 22 and 168 meV. One mean stands for them only roughly.", "Electrons, at Γ: the conductivity mass is 0.47, and α uses ⟨√m⟩² = 0.47. Summed over the polar modes, α is 2.07, and with a mean phonon of 59 meV the length √(ħ/2mω) is 11.7 Å. The polaron is bound by 126 meV, and its mass is 0.71.", "Holes, at a point near k = (0.21, 0.36, −0.23): the conductivity mass is 2.5, and α uses ⟨√m⟩² = 3.2. Summed over the polar modes, α is 5.63, and with a mean phonon of 56 meV the length √(ħ/2mω) is 4.6 Å. The polaron is bound by 349 meV, and its mass is 31. With the band's anisotropy, the coupling adds to the polaron's mass, to first order, as α = 7.67 would in a round band. By direction and band, the masses run from about 1.2 to 51 or more, so one mass stands for them only roughly. The polaron's binding and mass count as no value, since so strongly coupled a carrier may well trap itself and hop, which a large polaron's model doesn't describe.", "Each band within 0.12 eV of an edge is calculated out to 0.4 Å⁻¹ from it, and interpolated smoothly between the calculated directions. The conductivity mass is from the carriers' mean squared speed in those bands, by Boltzmann's weights. Their kT is set to two fifths of the phonons' energy, so that a parabolic band's current would be carried at that energy.", "For the coupling and the range of masses, a band is taken as a parabola in each direction, which understates α and the polaron's mass where it flattens further out. Where it doesn't reach the phonons' energy, the parabola is fitted where it comes nearest to that, and is rough. In the coupling, a split-off band counts by its Boltzmann factor at 300 K, or is left out if it's over 0.04 eV away and flat in some direction. A polaron's mass is the conductivity mass times the factor that Feynman's whole solution gives for the ellipsoid that best fits its band."]}, "run_times": {"this_property": ["r²SCAN DFPT Γ-point phonons, permittivity and Born charges with their ground state (16 atoms, 48 k-points, further k-points of its own for the field's response): 36 s on 16 vCPUs (AMD EPYC).", "r²SCAN single point with band energies, 2 runs (16 atoms, 48 k-points): 12 s (bands at 105 k-points) and 18 s (bands at 393 k-points) on 16 vCPUs (AMD EPYC).", "r²SCAN single point with band energies (16 atoms, 48 k-points, bands at 1 k-point): 10 s on 4 vCPUs (AMD EPYC).", "Together these used 18 vCPU-minutes."]}}